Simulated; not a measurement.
{"formula": "SrTiO3", "space_group": "Pm-3m", "property": "relaxed structure and ground state", "method": {"name": "vdW-DF3-opt2", "program": "VASP 6.6.1", "in_general": "The crystal is relaxed with density functional theory in VASP, a plane-wave PAW code, using vdW-DF3-opt2, a nonlocal van der Waals functional, with spin. DFT starts from a learned potential's guess (PET-MAD or PET-OMat) where that lies near the starting structure, and from the starting structure too where the guess goes far. A few collinear magnetic orders are tried wherever a moment survives, and the relaxation keeps the starting symmetry unless such an order lowers it. All this is at 0 K, for perfectly ordered crystals, without zero-point energy, spin–orbit coupling or a Hubbard U. VASP gives the energies, forces and stresses, and our own optimiser moves the atoms and the cell, with the stress corrected for the finite cutoff."}, "structure": {"cell": {"a": 3.907}, "sites": [["Sr", "1a", 0, 0, 0], ["Ti", "1b", 0.5, 0.5, 0.5], ["O", "3c", 0, 0.5, 0.5]], "relaxed_in": "vdW-DF3-opt2", "starting_structure": "a measured one from the Crystallography Open Database", "before_relaxation": {"space_group": "Pm-3m", "cell": {"a": 3.905}, "sites": [["Sr", "1a", 0, 0, 0], ["Ti", "1b", 0.5, 0.5, 0.5], ["O", "3c", 0, 0.5, 0.5]]}}, "values": {"volume_Å3_per_atom": 11.93, "density_g_per_cm3": 5.11, "formation_energy_eV_per_atom": -3.412, "band_gap_eV": 1.85, "least_direct_gap_eV": 2.2, "magnetic_order": "none"}, "measured": ["Measured at an unlisted temperature: a = 3.905 Å (Longo et al., Physical Chemistry Chemical Physics, 2010; COD 7212245). The relaxed volume is 0.1% larger."], "notes_on_the_results": {"notes": ["Relaxed SrTiO₃: space group Pm-3m, 5 atoms in the primitive cell, 11.93 Å³ per atom, 5.11 g/cm³", "Neighbours: Sr has 12 O at 2.76 Å [SrO₁₂ cuboctahedron]. Ti has 6 O at 1.95 Å [TiO₆ octahedron]. O has 2 Ti at 1.95 Å (180° apart) and 4 Sr at 2.76 Å. The shortest Sr–Ti distance is 3.38 Å, Sr–Sr 3.91 Å and Ti–Ti 3.91 Å.", "Formation energy: −3.412 eV per atom, from fcc Sr (space group Fm-3m), ω-Ti (space group P6/mmm; vdW-DF3-opt2 puts this form 12 meV per atom lower than hcp Ti) and O₂ molecules.", "Magnetism: no moments survive from a start with parallel spins.", "Band gap (vdW-DF3-opt2): 1.85 eV, indirect, from R to Γ. The least direct gap is 2.20 eV, at Γ."]}, "run_times": {"this_calculation": ["VASP, vdW-DF3-opt2 single point, 2 runs (5 atoms): 21 s (5×5×5 k-mesh, spin-polarised, light settings) and 64 s (500 k-points) on 16 vCPUs (AMD EPYC).", "The learned potential PET-OMat, finite-difference Hessian to precondition DFT's relaxation (5 atoms): 10 s on 4 vCPUs (Intel Xeon).", "VASP, vdW-DF3-opt2 relaxation (5 atoms, 5×5×5 k-mesh, 3 steps): 27 s on 16 vCPUs (AMD EPYC).", "VASP, vdW-DF3-opt2 single point with band energies (5 atoms, 128 k-points, bands at 49 k-points): 33 s on 16 vCPUs (Intel Xeon).", "Together these used 39 vCPU-minutes."]}}